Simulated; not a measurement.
{"formula": "Ba2CdB6O12", "space_group": "R-3", "property": "surface energy and band edges", "of": {"face": "(0 0 0 1)", "termination": "half a plane of Cd, with B3O3 at 1.37 Å beneath it as cut"}, "method": {"name": "r²SCAN on a slab", "program": "dft"}, "notes": ["The cut leaves half of one plane on each side, and a face that ends in a whole plane can have very different values.", "The cut breaks 6.8 Cd–O (2.32 Å) bonds per nm², for the two new faces together.", "The slab is bare and stoichiometric. A learned potential (PET-OMat) chose its cut and starting positions, from which r²SCAN relaxed it, with its middle held.", "The remaining notes are on the crystal's structure and ground state.", "The gap in r²SCAN is typically 20 to 30% too narrow, by our tests."], "caution": "Some of these results are doubtful; see the notes after them.", "structure": {"cell": {"a": 7.161, "c": 17.268}, "sites": [["Ba", "6c", 0, 0, 0.2092], ["Cd", "3a", 0, 0, 0], ["B", "18f", 0.0478, 0.2187, 0.5861], ["O", "18f", 0.0008, 0.2488, 0.9141], ["O", "18f", 0.0455, 0.211, 0.4119]], "relaxed_in": "r²SCAN", "starting_structure": "a calculated one from the Materials Project", "slab": {"atoms": 126, "thickness_A": 17.3, "surface_cell": {"a": 7.16, "b": 12.4, "gamma": 90.0}}}, "values": {"surface_energy_J_per_m2": null, "ionisation_energy_eV": null, "electron_affinity_eV": null}, "ground_state": {"method": "r²SCAN", "program": "dft", "energy_above_hull_meV_per_atom": 0, "magnetic_order": "none"}, "notes_on_the_results": {"notes": ["More than 3.5 Å below the face, neighbouring atoms move 0.6 Å against each other as the slab relaxes, so it may no longer be a piece of this crystal. So its figures are unreliable, and none is given as a value."], "on_the_method": {"known_error": "None applies, since it gives no value."}}, "run_times": {"this_property": ["The learned potential PET-OMat, first guess at the structure, which DFT may not use (21 atoms): 9 s on 4 vCPUs (AMD EPYC).", "The learned potential PET-OMat, screening and relaxations of candidate slabs, 4 runs: from 3.5 min (at most 128 atoms, 1 face) to 15 min (at most 128 atoms, 13 faces) on 16 vCPUs, summing to 32 min.", "r²SCAN relaxation in a fixed cell, 8 runs (cell with vacuum): from 11 s (42 atoms, 9 k-points, 7 steps) to 1.7 min (126 atoms, 6 k-points, 6 steps) on 16 vCPUs (AMD EPYC), summing to 6.4 min.", "r²SCAN single point, 9 runs: from 9 s (84 atoms, 2 k-points, cell with vacuum) to 44 s (126 atoms, 6 k-points, cell with vacuum) on 16 vCPUs, summing to 3.7 min.", "r²SCAN single point, 6 runs: from 12 s (21 atoms, 45 k-points) to 20 s (42 atoms, 9 k-points, cell with vacuum) on 4 vCPUs (AMD EPYC), summing to 91 s.", "r²SCAN single point with band energies, 4 runs (cell with vacuum): from 13 s (63 atoms, 9 k-points, bands at 8 k-points) to 1.9 min (126 atoms, 6 k-points, bands at 17 k-points) on 16 vCPUs, summing to 4.7 min.", "r²SCAN single point with band energies (21 atoms, 3×3×3 k-mesh, bands at 1 k-point): 4 s on 4 vCPUs (AMD EPYC).", "HSE06 single point with band energies (21 atoms, 3×3×3 k-mesh, bands at 1 k-point): 15 s on 16 vCPUs (AMD EPYC).", "HSE06 single point, 3 runs (cell with vacuum): from 20 s (42 atoms, 4 k-points) to 64 s (84 atoms, 2 k-points) on 16 vCPUs, summing to 1.9 min.", "Together these used 13 vCPU-hours.", "These runs were for 4 cuts of its faces together."]}}